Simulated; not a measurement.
{"property": "binding energies and charge levels of a defect pair", "host": "zinc-blende CdTe", "formula": "CdTe", "space_group": "F-43m", "defect": "Ga on a site of Cd next to Na on a site of Cd", "symbol": "Ga_Cd–Na_Cd", "method": "The defects' values and the gaps are calculated by DFT, and not measured. The main ones are the hybrid HSE06's, with r²SCAN's beside them where those were obtained. The program is the DFT code (and for some runs version 0.2.0), a plane-wave PAW code, at 420 eV, with one mean-value k-point in each supercell. In every functional the cell is held at r²SCAN's lattice, and the host's sites and the distances between them are r²SCAN's. At each charge r²SCAN relaxed many starts in the small cell (sites, bonds made or broken, spins and random moves), and the best of those in the main cell. HSE06 then relaxed the best few at the charges that might be stable, with further starts where a carrier might settle on one atom. Charged cells have Kumagai and Oba's correction (Phys. Rev. B 89, 195205), by our own code, with the static permittivity. Band edges are the perfect crystal's in the same functional, a hybrid's from a coarse mesh plus r²SCAN's change to a fine one, and they aren't shifted to the measured gap. As a check of the size, r²SCAN's lowest structures were relaxed again in the large cell. There is no spin–orbit coupling, dispersion term or vibrational energy. Each run's spin is collinear and fixed. Open shells with no net spin were tried only on dangling bonds in a covalent crystal, or where some moments had turned over by themselves. Holes on separate anions were mostly tried only with parallel spins, so their net spin is undecided.", "known_error": "Against 60 measured levels of pairs, most of them in Si and none a deep one in an oxide, this method's HSE06 missed by 0.09 eV on average and by at most 0.42, so close levels or spins may be in the wrong order, and 14 of the 60 came out metastable or at or beyond a band's edge. Against 18 measured binding energies HSE06 missed by 0.21 eV on average and by at most 0.74, nearly always binding too strongly. Other functionals' values weren't checked against measurements. Levels in wide-gap oxides and nitrides are probably less sure, since they move with the share of exact exchange. The large cell moved about 95% of r²SCAN's levels and bindings by 0.09 eV or less, though it tends to move a layered host's further. Searching 61 defects again, with three times the random moves, found a lower state in HSE06 for 5 of them, by 0.2 to 0.5 eV, and at 7 of 183 stable charges.", "definitions": "The two parts are nearest neighbours of their kinds of site, and an interstitial lies beside its partner or on an atom beside it. A binding energy is the separate parts' energy less the pair's, so it's positive where they attract. At a fixed charge the parts share it in the cheapest way that their counted states allow, which may leave a hole (h⁺) or an electron (e⁻) to the crystal. At a given Fermi level each has its own stable charge, and electrons come and go at that level. A neutral defect is the lowest of its neutral state and its charged ones with their carriers given to the crystal, at the band's edge or self-trapped. Each charge has the lowest sites, shape and spin that were found for it, so a level may join states on unlike sites. Levels are thermodynamic. Stable charges, structures and unlabelled values are HSE06's. A level at or just beyond an edge is of a localised state, and may lie inside the real gap, above all where HSE06's is too narrow. Another functional's values are for the same charges, from its own valence band, and may lie outside its own gap. They're left out where no such state was obtained in it, or its lowest isn't counted. A state isn't counted if a carrier has over 30% of its weight spread on the far half of the atoms, so shallow, hydrogen-like levels are missing, and such a donor or acceptor shows as charged across the gap. Nor is one in which the host breaks down at an extreme charge, by joining its anions with more holes than the parts bring or by further atoms leaving their sites, though most that have a milder charge's shape do count, as do most pairs with v_O at +2. Such states weren't searched in full. A state's energy is its cell's less the perfect cell's, with its electrons exchanged at the valence band's top and no reservoir for its atoms. Its nearest atoms are in Å from its middle. An atom's moment is the spin in its share of the cell, which can be a neighbour's dangling bond's. A small v is a vacancy.", "notes_with_values_in_HSE06_unless_they_name_another_method": ["Some of these results are doubtful; see the notes after them."], "band_gap_eV": {"HSE06": 1.51, "r2SCAN": 1.17}, "binding_energies": {"at_fixed_charge": [{"reaction": "Ga_Cd(+1) + Na_Cd(-1) → Ga_Cd–Na_Cd(0)", "binding_eV": {"HSE06": 0.34, "r2SCAN": 0.33, "r2SCAN_in_the_large_cell": 0.34}}], "by_fermi_level_in_HSE06": [{"fermi_level": "the valence band's top", "reaction": "Ga_Cd(+1) + Na_Cd(-1) → Ga_Cd–Na_Cd(0)", "binding_eV": {"HSE06": 0.34}}, {"fermi_level": "mid-gap", "reaction": "Ga_Cd(+1) + Na_Cd(-1) → Ga_Cd–Na_Cd(0)", "binding_eV": {"HSE06": 0.34}}, {"fermi_level": "the conduction band's bottom", "reaction": "Ga_Cd(+1) + Na_Cd(-1) → Ga_Cd–Na_Cd(0)", "binding_eV": {"HSE06": 0.34}}], "between_neutral_defects_in_HSE06": {"binding_eV": {"HSE06": 1.86}, "with_their_carriers_in_the_crystal": ["Ga_Cd(+1)", "Na_Cd(-1)"]}}, "stable_charges_in_HSE06": [0], "charge_transition_levels": [], "parts_alone": {"Ga_Cd": {"stable_charges_in_HSE06": [1], "charge_transition_levels": []}, "Na_Cd": {"stable_charges_in_HSE06": [-1], "charge_transition_levels": []}}, "states": [{"method": "HSE06", "charge": 1, "stable_for_fermi_levels_eV": null, "net_spin_μB": 1, "structure": "One Ga lies on a 4-fold site of Cd, with 4 Te at 2.66 to 2.74 Å and 1 Na at 3.32 Å. One Na lies between the sites, with 4 Te at 2.91 to 2.94 Å, 5 Cd at 3.30 to 3.38 Å and 1 Ga at 3.32 Å. A 4-fold site of Cd is empty, 4.62 Å from the Ga and 5.68 Å from the Na. Those two atoms are 3.32 Å apart. Its largest moments, in μB, are 0.29 on Te and 0.26 on Te.", "energy_eV": {"HSE06": 11247.461}, "of_which_Kumagai_Oba_correction_eV": 0.031}, {"method": "HSE06", "charge": 0, "stable_for_fermi_levels_eV": [0.0, 1.51], "net_spin_μB": 0, "structure": "One Ga lies on a 4-fold site of Cd, with 4 Te at 2.62 to 2.68 Å. One Na lies on a 4-fold site of Cd, with 4 Te at 2.95 to 3.00 Å. Those two atoms are 4.65 Å apart.", "energy_eV": {"HSE06": 11246.327}, "of_which_Kumagai_Oba_correction_eV": 0, "nearest_atoms": ["Ga -1.65 0.00 1.64", "Na 1.65 0.00 -1.64", "Te -0.17 -1.57 0.16", "Te -3.20 -1.50 3.20", "Te -3.14 1.58 0.07", "Te -0.07 1.58 3.13", "Te 3.38 1.73 0.00", "Te 3.37 -1.65 -3.38", "Te 0.00 1.72 -3.38"]}], "search": {"charges_tried": [-2, -1, 0, 1, 2], "r2SCAN_relaxations_in_the_small_cell": 228, "r2SCAN_relaxations_in_the_main_cell": 21, "HSE06_relaxations": 6}, "host_crystal": {"lattice": "relaxed in r²SCAN", "primitive_cell_Å": ["3.2787 -3.2787 0.0000", "-3.2787 0.0000 -3.2787", "3.2787 3.2787 0.0000"], "atoms_Å": ["Cd 0.0000 0.0000 0.0000", "Te 1.6394 -1.6394 -1.6393"], "static_permittivity_in_r2SCAN_xx_yy_zz": [10.7, 10.7, 10.7], "supercells": {"small": {"atoms": 64, "nearest_image_Å": 13.1}, "main": {"atoms": 216, "nearest_image_Å": 19.7, "matrix": [[-3, -6, -3], [-3, 0, 3], [-3, 0, -3]], "k_point": [0.23, -0.23, -0.25]}, "large": {"atoms": 304, "nearest_image_Å": 24.1}}}, "notes_on_the_results": {"notes_with_values_in_HSE06_unless_they_name_another_method": ["For Ga_Cd–Na_Cd(+1), 2 of 4 relaxations in HSE06 gave no result, so a lower state may be missing.", "For Na_Cd(0), 2 of 3 relaxations in HSE06 gave no result, so a lower state may be missing."]}, "run_times": ["search of many r²SCAN relaxations, four at a time, in the small cell, 9 runs (64 atoms): 1,991 to 3,862 s each on 16 vCPUs (AMD EPYC).", "r²SCAN relaxation, in the main cell, 22 runs: 7 to 42 s each on one H100.", "HSE06 band edges, in the primitive cell (2 atoms): 16 s on 32 vCPUs (AMD EPYC).", "r²SCAN band edges, in the primitive cell, 2 runs (2 atoms): 8 to 29 s each on 32 vCPUs (AMD EPYC).", "HSE06 relaxation, in the main cell, 5 runs: 29 to 148 s each on one H100.", "HSE06 relaxation, in the main cell, which ended unfinished, 2 runs: 227 to 329 s each on 16 vCPUs (AMD EPYC).", "HSE06 run in the DFT code that was repeated with more memory, which ended unfinished, 2 runs: 1,986 to 2,137 s each on 60 vCPUs (Intel Xeon).", "r²SCAN relaxation, in the large cell, 2 runs: 12 to 17 s each on one H100."]}